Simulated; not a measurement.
{"material": "P6₄22 TaSi₂(0001) on P4/mmm FePt(101)", "family": "joints between two conductors", "design": {"substrate": "FePt", "film": "TaSi2", "fit": 1}, "method": "One abrupt interface between two stoichiometric slabs in vacuum, at 0 K, with the film strained to the substrate. Indices are on the axes of each space group's standard setting. Each crystal was relaxed beforehand in r²SCAN+rVV10 in VASP. The learned potential PET-MAD ranked its faces and endings, and with D3 chose the arrangement, and but for magnetic metals and some other magnets set the film's thinning and inner displacements and each slab's far face, which DFT holds as they are. r²SCAN+rVV10 in our DFT code (PAW, 480 eV, dipole correction) relaxed up to 6 Å on each side of the interface, and the same atoms of each slab alone, for up to three pairs of endings. The values are those of the pair with the highest work of separation less the cost of its two cuts, which is the potential's less what the bare slabs gain in DFT.", "check_against_measurements": {"summary": "The works were compared with published values for 30 pairs. The 6 pairs of solid elements, whose values rest on estimated surface energies, were 0.27 J/m² off (root mean square), but the 24 of a metal on a carbide, nitride or boride, mostly measured as liquid drops and then raised by 28% (the median by which the solid metals' calculated surface energies exceed their liquids' measured surface tensions), were 1.3 J/m² too high on average, and their differences hardly beat predicting none (1.15 against 1.26 J/m²). The work functions of 41 faces, nearly all of elements, were 0.31 eV off, and 0.11 eV too low on average. Works between other compounds, and the distance, are unchecked. About a fifth of the library was added after this comparison: most of its magnets, ordered alloys and semimetals, every crystal of over 24 atoms, and those with Pr, Nd or a noble gas.", "properties": {"work of separation": {"bar": "missed, with an error in a change of 1.18 J/m², against a bar of 0.45 and 1.44 for predicting no change", "least_change_taken_as_resolved": "1.45 J/m²"}, "contact potential": {"bar": "missed, with an error in a change of 0.41 eV, against a bar of 0.30 and 0.82 for predicting no change", "least_change_taken_as_resolved": "0.45 eV"}}}, "warnings": ["Nothing tests how far the two crystals would react in time, or whether this interface could be grown. Other faces, endings or oxygen contents can give very different values."], "substrate": {"formula": "FePt", "space_group": "P4/mmm", "lattice_lengths_A": [2.727, 2.727, 3.709], "face": "(101)", "cells_in_the_ending": 1, "outer_planes_before_relaxing": "FePt, FePt at 2.2 Å", "on_the_relaxed_bare_face": "each element's outermost atom lies at a depth of 0.0 Å for Fe and 0.3 Å for Pt", "bare_work_function_eV": 4.8}, "film": {"formula": "TaSi2", "space_group": "P6_422", "lattice_lengths_A": [4.767, 4.767, 6.553], "face": "(0001)", "cells_in_the_ending": 1, "outer_planes_before_relaxing": "TaSi₂, TaSi₂ at 2.2 Å", "on_the_relaxed_bare_face": "each element's outermost atom lies at a depth of 0.0 Å for Si and 0.2 Å for Ta", "note": "The lattice lengths are the unstrained crystal's, and the bare levels the strained film's.", "bare_work_function_eV": 4.2}, "fit": "2 cells of TaSi₂(0001) on 3 of FePt(101), with [11-20] along [10-1], in 37.7 Å² and 72 atoms; the film is strained by −0.9% and −3.4% in the plane and +1.0% along its normal", "values": {"work_of_separation_J_per_m2": 4.35, "shortest_distance_across_A": 2.35, "contact_potential_eV": -0.59}, "standard_errors": {}, "definitions": {"work_of_separation_J_per_m2": "The energy to part the interface into two relaxed slabs, with the film still strained.", "shortest_distance_across_A": "The shortest distance between an atom of the substrate and one of the film.", "contact_potential_eV": "The film's work function less the substrate's, on the bare faces that join."}, "search": ["the learned potential PET-MAD, with D3's dispersion, relaxed 32 placings, and has a work of separation of 5.14 J/m² for this one", "FePt ends, before relaxing and in one cell of its face, in FePt, FePt at 2.2 Å", "TaSi₂ ends, before relaxing and in one cell of its face, in TaSi₂, TaSi₂ at 2.2 Å", "FePt's (101) is (111) on the fcc-like axes that are often used for it", "TaSi₂ is chiral, and the search may have laid it in either hand", "the potential has no spin, and was given Cr in place of Fe", "in the search, ferromagnetic FePt kept its bulk's structure throughout"], "other_endings": [], "bonding": "shortest distance across 2.35 Å (Si–Fe, the film's atom first); contacts within 1.17 times their covalent radii and 0.7 Å of both atoms' shortest: Si–Fe 10.6 per nm² at 2.35–2.56 Å, Si–Pt 10.6 per nm² at 2.39–2.57 Å, Ta–Pt 10.6 per nm² at 2.70–3.06 Å, Ta–Fe 8.0 per nm² at 2.71–3.00 Å", "structure": {"cell_A": [[0.0, 4.604, 0.0], [-8.182, 0.0, 0.0], [0.0, 0.0, 38.4]], "symbols": "Fe Pt Fe Pt Fe Pt Fe Pt Fe Pt Fe Pt Fe Pt Fe Pt Fe Pt Fe Pt Fe Pt Fe Pt Fe Pt Fe Pt Fe Pt Fe Pt Fe Pt Fe Pt Ta Si Si Ta Si Si Ta Si Si Ta Si Si Ta Si Si Ta Si Si Ta Si Si Ta Si Si Ta Si Si Ta Si Si Ta Si Si Ta Si Si", "substrate_atoms": 36, "positions_from_the_learned_potential_A": [[-5.45, 1.13, 7.14], [-4.09, 3.43, 7.14], [-5.45, 2.75, 9.34], [-4.09, 0.44, 9.34], [-5.45, 4.36, 11.54], [-4.09, 2.06, 11.54], [-5.45, 1.37, 13.74], [-4.09, 3.67, 13.74], [-5.45, 2.99, 15.93], [-4.09, 0.69, 15.93], [-5.45, 0.0, 18.13], [-4.09, 2.3, 18.13], [-2.73, 1.13, 7.14], [-1.36, 3.43, 7.14], [-2.73, 2.75, 9.34], [-1.36, 0.44, 9.34], [-2.73, 4.36, 11.54], [-1.36, 2.06, 11.54], [-2.73, 1.37, 13.74], [-1.36, 3.67, 13.74], [-2.73, 2.99, 15.93], [-1.36, 0.69, 15.93], [-2.73, 0.0, 18.13], [-1.36, 2.3, 18.13], [0.0, 1.13, 7.14], [-6.82, 3.43, 7.14], [0.0, 2.75, 9.34], [-6.82, 0.44, 9.34], [0.0, 4.36, 11.54], [-6.82, 2.06, 11.54], [0.0, 1.37, 13.74], [-6.82, 3.67, 13.74], [0.0, 2.99, 15.93], [-6.82, 0.69, 15.93], [0.0, 0.0, 18.13], [-6.82, 2.3, 18.13], [-1.49, 3.04, 31.16], [-0.14, 0.72, 31.26], [-2.85, 0.76, 31.26], [-3.54, 4.19, 29.03], [-0.76, 4.19, 29.02], [-2.24, 1.89, 29.03], [-1.5, 0.74, 26.83], [-0.11, 3.09, 26.84], [-2.89, 3.0, 26.84], [-1.5, 3.04, 24.67], [-0.1, 0.7, 24.64], [-2.89, 0.79, 24.65], [-3.55, 4.2, 22.44], [-0.76, 4.17, 22.49], [-2.25, 1.91, 22.48], [-1.5, 0.71, 20.36], [-0.14, 3.07, 20.17], [-2.81, 3.03, 20.19], [-5.59, 0.74, 31.16], [-4.23, 3.02, 31.26], [-6.94, 3.07, 31.26], [-7.64, 1.89, 29.03], [-4.85, 1.89, 29.02], [-6.33, 4.19, 29.03], [-5.59, 3.04, 26.83], [-4.2, 0.79, 26.84], [-6.98, 0.69, 26.84], [-5.59, 0.74, 24.66], [-4.19, 3.0, 24.64], [-6.99, 3.09, 24.63], [-7.64, 1.9, 22.4], [-4.84, 1.88, 22.48], [-6.34, 4.22, 22.48], [-5.55, 3.1, 20.35], [-4.17, 0.76, 20.16], [-6.9, 0.75, 20.16]], "relaxed_positions_A": [[-5.45, 1.13, 7.14], [-4.09, 3.43, 7.14], [-5.45, 2.75, 9.34], [-4.09, 0.44, 9.34], [-5.45, 4.36, 11.54], [-4.09, 2.06, 11.54], [-5.46, 1.36, 13.7], [-4.09, 3.68, 13.72], [-5.46, 3.0, 15.88], [-4.11, 0.67, 15.93], [-5.46, 0.04, 18.39], [-4.09, 2.36, 18.02], [-2.73, 1.13, 7.14], [-1.36, 3.43, 7.14], [-2.73, 2.75, 9.34], [-1.36, 0.44, 9.34], [-2.73, 4.36, 11.54], [-1.36, 2.06, 11.54], [-2.74, 1.4, 13.76], [-1.36, 3.72, 13.72], [-2.69, 2.98, 15.89], [-1.37, 0.71, 15.98], [-2.82, 0.0, 18.05], [-1.36, 2.27, 18.35], [0.0, 1.13, 7.14], [-6.82, 3.43, 7.14], [0.0, 2.75, 9.34], [-6.82, 0.44, 9.34], [0.0, 4.36, 11.54], [-6.82, 2.06, 11.54], [0.0, 1.4, 13.76], [-6.82, 3.68, 13.72], [-0.04, 2.98, 15.89], [-6.81, 0.66, 15.91], [0.09, -0.02, 18.04], [-6.81, 2.32, 18.03], [-1.36, 2.31, 31.25], [-0.01, -0.02, 31.35], [-2.72, 0.03, 31.35], [-3.41, 3.46, 29.12], [-0.62, 3.46, 29.12], [-2.11, 1.16, 29.12], [-1.37, 0.0, 26.93], [0.03, 2.36, 26.93], [-2.76, 2.26, 26.94], [-1.37, 2.31, 24.74], [0.03, -0.04, 24.73], [-2.76, 0.05, 24.73], [-3.4, 3.45, 22.52], [-0.63, 3.45, 22.52], [-2.1, 1.15, 22.51], [-1.36, -0.01, 20.34], [0.08, 2.36, 20.25], [-2.81, 2.26, 20.25], [-5.45, 0.01, 31.25], [-4.1, 2.28, 31.35], [-6.81, 2.33, 31.35], [-7.5, 1.16, 29.12], [-4.71, 1.16, 29.12], [-6.2, 3.46, 29.12], [-5.46, 2.31, 26.93], [-4.06, 0.05, 26.93], [-6.85, -0.04, 26.94], [-5.46, 0.0, 24.75], [-4.06, 2.26, 24.73], [-6.86, 2.35, 24.73], [-7.5, 1.16, 22.52], [-4.71, 1.14, 22.53], [-6.2, 3.47, 22.53], [-5.46, 2.3, 20.36], [-4.07, 0.03, 20.29], [-6.85, -0.03, 20.28]], "largest_force_eV_per_A": 0.061}, "run_times": ["structure search with the learned potential PET-MAD and D3 (72 atoms): 131 s on 16 vCPUs (AMD EPYC).", "r²SCAN+rVV10 relaxation of a slab in our DFT code (72 atoms): 3,625 s on 16 vCPUs (Intel Xeon).", "r²SCAN+rVV10 relaxation of a slab in our DFT code, 3 runs (36 to 72 atoms): 64 to 974 s each on 16 vCPUs (AMD EPYC, Intel Xeon).", "r²SCAN+rVV10 single point of a slab in our DFT code, 3 runs (36 to 72 atoms): 48 to 662 s each on 16 vCPUs (AMD EPYC, Intel Xeon)."]}